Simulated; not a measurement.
{"formula": "Na5Co2S4Br", "space_group": "I4mm", "property": "magnetic ordering temperature, exchange couplings and magnons", "method": {"name": "r²SCAN linear response, with a classical Monte Carlo", "program": "The DFT code and UppASD 6.0.2", "known_error": "On insulators it came within a fifth of the measured ordering temperature for 10 of 16 in our first test, but within a quarter for only 3 of 11 in a second, where it gave 0.5 to 5 times the measured one."}, "notes": ["The spins are turned slightly, with all the electrons free to relax, and the energy is mapped on E = −Σ J e·e over pairs of unit vectors, so a positive J favours parallel spins.", "The magnons are from linear spin-wave theory without anisotropy.", "The response is on a k-mesh of 125 points, with 132 empty bands and a smearing of 0.05 eV.", "The Curie–Weiss temperature is much rougher than an ordering temperature, and can have the wrong sign where couplings compete.", "A coupling's neighbours are the number of such pairs that an atom of its first site has, on average.", "With the same couplings, quantum spins S would have mean-field and Curie–Weiss temperatures (S + 1)/S times as large as these classical ones.", "The remaining notes are on the crystal's structure and ground state.", "r²SCAN can choose the wrong magnetic order, or give one to a crystal that really has none."], "caution": "The crystal's structure or ground state is in some doubt; see the notes after the results.", "structure": {"cell": {"a": 9.079, "c": 6.223}, "sites": [["Na", "2a", 0, 0, 0], ["Na", "8c", 0.2156, 0.2156, 0.3616], ["Co", "4b", 0, 0.5, 0.3076], ["S", "8d", 0.3113, 0, 0.0577], ["Br", "2a", 0, 0, 0.5333]], "relaxed_in": "r²SCAN", "starting_structure": "a calculated one from the Open Quantum Materials Database"}, "values": {"neel_temperature_K": 142, "mean_field_temperature_K": 490, "curie_weiss_temperature_K": -489, "model_keeps_the_order": true, "magnon_bandwidth_meV": 91, "fastest_magnon_speed_km_per_s": 43, "slowest_magnon_speed_km_per_s": 14, "mean_spins_with_what_they_induce_μB": {"Co": 2.77}, "chief_couplings": [{"pair": "Co–Co", "distance_Å": 3.11, "neighbours": 2, "spins": "opposed", "J_meV": -60.5}, {"pair": "Co–Co", "distance_Å": 6.22, "neighbours": 2, "spins": "parallel", "J_meV": -0.32}, {"pair": "Co–Co", "distance_Å": 6.42, "neighbours": 4, "spins": "opposed", "J_meV": -1.3}]}, "ground_state": {"method": "r²SCAN", "program": "dft", "energy_above_hull_meV_per_atom": 0, "magnetic_order": "antiferromagnetic"}, "notes_on_the_results": {"notes": ["In this calculation it is an insulator.", "All of one atom's couplings add up to: Co +127 meV. In such a sum each counts as positive where it favours this order. The model fades them out between 7 and 14 Å, and each sum is of the faded ones, though the chief couplings are given whole. In the model, parallel spins lie 127 meV per spin above this order, with the structure held.", "In the model this order is stable against every small turn, so no spiral, canting or other order lies lower.", "The remaining notes are on the crystal's structure and ground state.", "Without a U, the gap in r²SCAN of a compound with moments on an open d shell can be several times too narrow."]}, "run_times": {"this_property": ["r²SCAN single point (12 atoms, 81 k-points, spin-polarised, light settings): 19 s on 4 vCPUs (AMD EPYC).", "r²SCAN single point with exchange couplings (12 atoms, 5×5×5 k-mesh, spin-polarised): 3.1 min on 16 vCPUs (AMD EPYC).", "UppASD, classical Heisenberg Monte Carlo temperature scan with the model's ground state and spin waves (2 spins and 76 couplings per cell, supercells of some thousands of spins): 51 s on 16 vCPUs (AMD EPYC).", "Together these used 65 vCPU-minutes."]}}